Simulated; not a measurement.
{"material": "amorphous SiO₂/largely crystalline HfO₂ with an oxide layer of 50% Ce and 50% Ga", "family": "dipole layers between amorphous silica and largely crystalline hafnia", "design": {"dopant": "Ce", "codopant": "Ga", "share": 50}, "added_cations_1e14_per_cm2": {"Ce": 3.63, "Ga": 3.63}, "method": "Learned potentials made this structure. NEP89 quenched the two films, and PET-MAD relaxed them, and then, with every mass set to 25 u, melted the middle of the stack at 5000 K, held it at 3200 K for 4.5 ps, cooled it to 1400 K in 9 ps and then to 100 K, and relaxed it. r²SCAN at 500 eV (PAW, Γ point, dipole correction) then relaxed it for up to 12 steps, towards 0.12 eV/Å. Atoms tagged 0 stayed where the potentials put them, and those tagged 2 moved as one body. The undoped stacks' and crystalline oxides' values were calculated beforehand in the DFT code, with the same PAW files. A threshold shift is the vacuum step of a blank, which is the same stack with a layer of HfO₂, less this stack's.", "check_against_measurements": "This method missed its check: for six elements, differences between mean shifts were 0.32 V off, where 0.25 was allowed and predicting no change gives 0.44. That supports a large change's direction, and not its size. The other quantities are unchecked. No measured shift was compared for Ce. No measured shift was compared for Ga.", "limits": "There is no silicon channel, gate metal or fixed charge, and the layer was put at the interface by hand. The potentials have no explicit long-range electrostatics. PET-MAD's energies favour large dipoles more than r²SCAN's do, so it probably exaggerates differences between layers. The slab's free faces can set its gap. The melt's height is fixed by an assumed volume for each oxide, which the added thickness mostly repeats.", "note": "This is one small glass. Its step scatters from glass to glass by 0.6 to 1.2 V, depending on the layer, so only the mean of many is a prediction. A state's shares are as the DFT code divides it among the atoms, and another division would give other shares.", "zero_of_the_shifts": "The blank only adds HfO₂ to HfO₂, which should shift nothing, yet its vacuum step lies 0.26 ± 0.05 V from that of the stack with no layer, for an unknown cause. So the zero of these shifts is unsure by about that much, and those from the blank were mostly more negative than the measured ones. This layer's mean shift is negative from the blank and positive from the stack with no layer, so the calculation doesn't show which way it moves a threshold.", "threshold_shift_of_all_cells_V": {"mean": -0.253, "standard_error": 0.059, "cells": 126, "mean_from_the_stack_with_no_layer": 0.024}, "r2SCAN": {"vacuum_step_hafnia_less_silica_eV": -0.72, "slab_gap_eV": 0.7, "highest_filled_state_shares": {"Si": 0.0, "O": 0.95, "Hf": 0.05, "Ce": 0.0, "Ga": 0.0}, "lowest_empty_state_shares": {"Si": 0.0, "O": 0.04, "Hf": 0.0, "Ce": 0.96, "Ga": 0.0}, "threshold_shift_V": -1.585, "largest_force_left_eV_per_angstrom": 0.254, "dopants": {"Ce": {"effective_coordination_number": 4.18, "oxygen_bond_angstrom": 2.181, "share_of_its_oxygens_on_Si": 0.69, "share_of_its_oxygens_on_Hf": 0.38}, "Ga": {"effective_coordination_number": 3.91, "oxygen_bond_angstrom": 1.853, "share_of_its_oxygens_on_Si": 0.43, "share_of_its_oxygens_on_Hf": 0.5}}, "Si_O_Si_bridges": 36, "oxygens_on_one_Si": 24, "O_O_bonds": 0}, "structure_from_the_learned_potentials": {"cell_angstrom": [10.5, 10.5, 29.0], "elements": "Si O Si Si Si O O Si O O Si O O O O O Si O Si O O O O Si O Si Si O O O O Si O O O Si Si Si O O O Si Si Si Si O Si O O O O O O Si O O Si O O O O O O O O O Si O O Si O O Hf Hf O O O O Hf O Hf O O O O O O O Hf O O O O Hf Hf O O O Hf Hf O O Hf Hf O O O Hf O O O O O O O Hf Hf O Hf O O O O O O O O Hf O Hf O Hf Hf O O Hf O Hf O Hf O Hf Hf O O O O Ce O Ce Ce O Ga O Ga O O Ce O O O Ga O O O Ga", "tags": "0001010000011000011101010110001101000011101101101010110000110100111010112122212111221112112122221221222122112211222122111122111212112112212211111111111111111111111111", "positions_angstrom": [[4.517, 4.554, 6.078], [3.075, 4.313, 6.771], [4.161, 9.939, 6.095], [9.322, 9.563, 13.872], [8.043, 7.101, 6.161], [4.289, 0.704, 10.126], [4.951, 3.144, 5.422], [3.866, 0.668, 8.576], [1.1, 3.578, 8.438], [8.564, 9.489, 8.527], [5.426, 1.963, 6.438], [10.117, 10.345, 10.484], [0.491, 3.178, 12.46], [9.339, 2.092, 8.166], [1.422, 2.11, 6.331], [8.844, 5.83, 5.564], [1.598, 0.598, 6.911], [10.49, 8.949, 12.953], [7.088, 1.346, 17.595], [9.253, 0.657, 13.52], [9.036, 8.365, 6.223], [7.518, 9.566, 10.868], [6.899, 2.22, 7.004], [5.72, 3.647, 16.211], [2.257, 0.732, 8.39], [5.418, 6.44, 10.985], [8.358, 2.0, 13.461], [7.51, 6.721, 7.658], [4.508, 1.939, 7.792], [8.569, 0.456, 6.269], [5.532, 9.152, 18.422], [8.934, 9.336, 10.079], [5.689, 4.797, 7.185], [7.142, 0.033, 16.608], [2.621, 10.382, 5.876], [6.006, 6.187, 7.957], [9.541, 4.578, 6.28], [8.461, 1.982, 6.785], [4.895, 5.105, 11.637], [5.987, 6.055, 9.535], [6.807, 1.664, 13.666], [9.264, 9.726, 7.059], [2.662, 7.697, 10.883], [7.797, 5.306, 17.113], [1.624, 3.633, 6.885], [3.052, 3.362, 12.508], [1.829, 2.453, 12.999], [5.227, 0.574, 5.624], [7.838, 8.942, 13.397], [0.638, 4.596, 6.02], [1.87, 0.98, 12.307], [5.017, 7.252, 7.236], [9.339, 7.776, 10.344], [6.807, 8.84, 12.114], [9.304, 4.631, 7.913], [4.519, 5.859, 5.087], [5.155, 7.275, 5.61], [0.322, 10.137, 7.104], [1.751, 7.481, 9.561], [6.582, 7.208, 11.902], [6.736, 7.377, 5.226], [5.328, 5.538, 19.291], [4.384, 8.617, 5.189], [4.37, 9.854, 7.735], [1.876, 6.674, 11.878], [9.861, 3.94, 10.301], [9.61, 3.756, 11.928], [8.979, 3.137, 5.763], [4.249, 7.527, 10.734], [10.008, 3.449, 8.798], [5.779, 1.438, 18.592], [9.423, 5.305, 12.355], [3.704, 2.855, 22.393], [0.952, 5.258, 18.11], [8.947, 1.444, 21.908], [3.706, 1.483, 23.867], [1.956, 3.973, 22.091], [3.154, 10.47, 19.505], [0.205, 2.859, 22.388], [3.217, 7.777, 17.836], [5.396, 3.625, 19.451], [1.624, 4.389, 16.318], [5.452, 1.445, 21.907], [3.701, 6.743, 23.838], [7.736, 8.238, 20.238], [0.043, 8.417, 20.3], [8.837, 9.187, 18.154], [1.959, 9.23, 22.079], [7.0, 8.551, 17.11], [7.154, 3.108, 20.343], [7.204, 4.304, 23.911], [10.166, 3.579, 17.792], [3.7, 4.301, 23.913], [0.207, 8.113, 22.359], [5.452, 5.451, 23.477], [8.952, 3.97, 22.096], [9.577, 9.274, 15.426], [3.71, 9.539, 23.897], [8.957, 0.189, 23.485], [1.846, 8.776, 19.148], [5.452, 3.971, 22.101], [0.206, 4.303, 23.906], [7.207, 8.11, 22.363], [10.395, 3.315, 15.835], [0.203, 6.743, 23.831], [5.45, 6.698, 21.885], [3.734, 2.729, 20.222], [9.006, 3.324, 19.467], [5.461, 9.228, 22.082], [1.956, 6.703, 21.881], [5.393, 9.5, 12.508], [10.248, 1.415, 16.226], [7.201, 1.485, 23.868], [0.208, 9.541, 23.897], [0.206, 1.484, 23.858], [8.89, 10.081, 20.041], [3.708, 8.111, 22.361], [7.201, 6.743, 23.84], [3.016, 2.66, 16.25], [4.631, 3.57, 17.422], [5.159, 8.873, 15.862], [7.123, 0.162, 20.43], [8.948, 6.7, 21.882], [7.211, 9.54, 23.902], [0.443, 0.103, 19.176], [6.469, 5.088, 16.119], [2.125, 2.227, 17.886], [1.956, 5.451, 23.47], [7.828, 6.726, 17.921], [7.201, 2.857, 22.394], [0.244, 2.637, 20.283], [9.201, 7.083, 19.503], [8.954, 5.451, 23.472], [3.87, 0.724, 16.195], [4.278, 1.14, 13.178], [5.459, 0.189, 23.486], [1.96, 1.447, 21.906], [10.363, 10.205, 17.047], [8.956, 9.228, 22.08], [1.959, 0.189, 23.483], [9.059, 5.165, 16.084], [1.952, 1.626, 19.717], [5.274, 10.395, 19.93], [3.517, 8.066, 20.267], [9.838, 5.215, 19.603], [0.434, 7.192, 18.199], [7.535, 4.158, 18.204], [7.872, 6.021, 14.085], [1.768, 9.622, 17.177], [5.141, 3.273, 12.671], [0.231, 6.315, 10.585], [2.535, 5.336, 19.125], [3.893, 6.597, 19.18], [8.469, 1.43, 18.475], [3.735, 9.395, 16.999], [2.515, 9.246, 11.441], [4.701, 3.3, 14.993], [5.5, 0.202, 14.718], [6.705, 4.559, 13.463], [8.409, 2.678, 11.958], [6.796, 2.434, 16.388], [0.82, 10.091, 11.799], [1.697, 2.438, 14.64], [7.359, 7.437, 15.475], [9.023, 3.171, 14.344], [3.88, 0.026, 11.754]]}, "structure_after_r2SCAN": {"cell_angstrom": [10.5, 10.5, 29.0], "elements": "Si O Si Si Si O O Si O O Si O O O O O Si O Si O O O O Si O Si Si O O O O Si O O O Si Si Si O O O Si Si Si Si O Si O O O O O O Si O O Si O O O O O O O O O Si O O Si O O Hf Hf O O O O Hf O Hf O O O O O O O Hf O O O O Hf Hf O O O Hf Hf O O Hf Hf O O O Hf O O O O O O O Hf Hf O Hf O O O O O O O O Hf O Hf O Hf Hf O O Hf O Hf O Hf O Hf Hf O O O O Ce O Ce Ce O Ga O Ga O O Ce O O O Ga O O O Ga", "tags": "0001010000011000011101010110001101000011101101101010110000110100111010112122212111221112112122221221222122112211222122111122111212112112212211111111111111111111111111", "positions_angstrom": [[4.517, 4.554, 6.078], [3.075, 4.313, 6.771], [4.161, 9.939, 6.095], [9.104, 9.14, 13.843], [8.043, 7.101, 6.161], [4.286, 0.615, 10.137], [4.951, 3.144, 5.422], [3.866, 0.668, 8.576], [1.1, 3.578, 8.438], [8.564, 9.489, 8.527], [5.426, 1.963, 6.438], [9.907, 10.072, 10.582], [0.108, 3.417, 12.776], [9.339, 2.092, 8.166], [1.422, 2.11, 6.331], [8.844, 5.83, 5.564], [1.598, 0.598, 6.911], [10.356, 8.66, 12.916], [6.599, 0.973, 17.613], [8.733, 0.19, 13.518], [9.036, 8.365, 6.223], [7.296, 9.213, 10.836], [6.899, 2.22, 7.004], [5.211, 3.263, 16.242], [2.257, 0.732, 8.39], [5.176, 6.133, 10.933], [7.932, 1.606, 13.424], [7.51, 6.721, 7.658], [4.508, 1.939, 7.792], [8.569, 0.456, 6.269], [4.77, 8.937, 18.47], [8.755, 9.1, 10.064], [5.689, 4.797, 7.185], [6.603, -0.372, 16.687], [2.621, 10.382, 5.876], [6.006, 6.187, 7.957], [9.541, 4.578, 6.28], [8.461, 1.982, 6.785], [4.668, 4.702, 11.349], [5.921, 6.056, 9.525], [6.349, 1.364, 13.521], [9.264, 9.726, 7.059], [2.483, 7.541, 11.107], [7.24, 4.876, 17.227], [1.624, 3.633, 6.885], [2.637, 3.236, 12.753], [1.328, 2.391, 13.146], [5.227, 0.574, 5.624], [7.798, 8.258, 13.287], [0.638, 4.596, 6.02], [1.155, 1.075, 12.277], [5.017, 7.252, 7.236], [9.098, 7.52, 10.304], [6.664, 8.437, 12.105], [9.304, 4.631, 7.913], [4.519, 5.859, 5.087], [5.155, 7.275, 5.61], [0.322, 10.137, 7.104], [1.37, 7.268, 9.965], [6.26, 6.842, 11.966], [6.736, 7.377, 5.226], [4.796, 5.084, 19.422], [4.384, 8.617, 5.189], [4.37, 9.854, 7.735], [1.841, 6.65, 12.306], [9.781, 3.813, 10.358], [9.262, 3.579, 11.922], [8.979, 3.137, 5.763], [4.016, 7.264, 10.764], [10.008, 3.449, 8.798], [5.27, 1.161, 18.56], [8.768, 5.064, 12.377], [3.109, 2.293, 22.499], [0.395, 4.756, 18.244], [8.352, 0.882, 22.014], [3.111, 0.921, 23.973], [1.362, 3.411, 22.197], [2.526, 9.903, 19.747], [-0.39, 2.296, 22.494], [2.637, 7.117, 17.943], [4.881, 3.185, 19.518], [1.05, 3.985, 16.454], [4.858, 0.882, 22.013], [3.107, 6.181, 23.944], [7.164, 7.758, 20.294], [-0.546, 7.929, 20.408], [8.287, 8.754, 18.194], [1.364, 8.668, 22.185], [6.371, 8.196, 17.321], [6.582, 2.615, 20.446], [6.61, 3.742, 24.018], [9.598, 3.101, 17.888], [3.106, 3.739, 24.019], [-0.387, 7.551, 22.465], [4.858, 4.889, 23.583], [8.358, 3.408, 22.202], [9.359, 8.8, 15.38], [3.115, 8.977, 24.003], [8.362, -0.374, 23.591], [1.293, 8.214, 19.306], [4.857, 3.409, 22.207], [-0.388, 3.741, 24.012], [6.612, 7.548, 22.469], [9.865, 2.818, 15.944], [-0.391, 6.181, 23.937], [4.855, 6.136, 21.991], [3.343, 1.951, 20.273], [8.443, 2.845, 19.575], [4.867, 8.666, 22.188], [1.362, 6.141, 21.987], [5.333, 9.223, 12.576], [9.806, 0.9, 16.339], [6.607, 0.923, 23.975], [-0.386, 8.979, 24.003], [-0.389, 0.922, 23.964], [8.282, 9.591, 20.149], [3.114, 7.548, 22.467], [6.607, 6.181, 23.946], [2.495, 2.355, 16.385], [4.127, 3.228, 17.464], [4.572, 8.552, 15.914], [6.481, -0.345, 20.374], [8.354, 6.137, 21.988], [6.616, 8.978, 24.008], [-0.124, -0.395, 19.24], [5.936, 4.722, 16.196], [1.64, 1.764, 18.004], [1.361, 4.889, 23.576], [7.22, 6.299, 18.017], [6.607, 2.295, 22.5], [-0.351, 2.111, 20.383], [8.628, 6.599, 19.594], [8.359, 4.889, 23.578], [3.348, 0.49, 16.148], [3.805, 0.776, 13.124], [4.864, -0.373, 23.592], [1.365, 0.885, 22.012], [9.928, 9.675, 17.119], [8.362, 8.666, 22.186], [1.365, -0.373, 23.589], [8.496, 4.775, 16.192], [1.324, 1.064, 19.798], [4.581, 10.407, 20.013], [2.825, 7.42, 20.386], [9.243, 4.73, 19.692], [-0.105, 6.702, 18.325], [6.944, 3.7, 18.288], [7.336, 5.756, 14.263], [1.373, 9.148, 17.331], [4.692, 2.993, 12.689], [-0.057, 6.362, 11.332], [1.989, 4.641, 19.258], [3.266, 5.99, 19.32], [7.929, 1.023, 18.539], [3.254, 8.731, 17.2], [2.418, 9.163, 11.491], [4.222, 2.888, 15.021], [4.902, -0.006, 14.863], [6.118, 4.34, 13.565], [8.24, 2.341, 11.967], [6.29, 2.034, 16.374], [0.666, 9.939, 11.838], [1.18, 2.129, 14.754], [6.79, 7.229, 15.6], [8.5, 2.671, 14.48], [3.995, -0.305, 11.669]]}, "run_times": ["melt and quench of 2 cells with the learned potential PET-MAD, 64 runs (166 atoms): 2,570 to 5,156 s each on 4 vCPUs (AMD EPYC, Intel Xeon).", "r²SCAN relaxation, 128 runs (166 atoms): 388 to 4,850 s each on 16 vCPUs (AMD EPYC, Intel Xeon).", "HSE06 single point, 4 runs (166 atoms): 879 to 1,239 s each on 16 vCPUs (AMD EPYC, Intel Xeon)."]}